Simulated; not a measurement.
{"formula": "Sr3In2Sn4", "space_group": "C2/m", "property": "Bader charges", "method": {"name": "r²SCAN, with Bader's analysis of the density", "program": "our DFT code", "known_error": "In our tests on over 100 crystals, our DFT code's and VASP's mean charges of an element differed by 0.01 e in the median, and by about 0.3 e at most, in perchlorates, where our DFT code's match a calculation with all the electrons."}, "notes": ["Sites are numbered by element in the order of the structure's list, and are given only where an element's atoms differ by 0.05 e or more.", "A Bader charge is not an oxidation state: in a salt it's usually smaller, and in an alloy it also counts how the atoms share the space.", "Our own script averages the atoms' charges, and gives any maximum of the density on a bond between two like atoms of a non-metal or metalloid to those atoms.", "Electrons between the atoms, as in an electride, count as an atom's unless the density has a maximum there.", "The values leave out spin–orbit coupling."], "structure": {"cell": {"a": 13.38, "b": 4.631, "c": 9.9, "beta": 111.02}, "sites": [["Sr", "2a", 0, 0, 0], ["Sr", "4i", 0.384, 0, 0.3133], ["In", "4i", 0.2979, 0, 0.6552], ["Sn", "4i", 0.0885, 0, 0.3884], ["Sn", "4i", 0.2989, 0, 0.955]], "relaxed_in": "r²SCAN", "starting_structure": "a calculated one from the Alexandria database"}, "values": {"mean_charges_e": {"Sr": 1.37, "In": -0.13, "Sn": -0.96}, "charges_of_unlike_sites_e": {"Sn1": -1.02, "Sn2": -0.9}, "mean_basin_volumes_Å3": {"Sr": 21.9, "In": 29.0, "Sn": 40.6}}, "ground_state": {"method": "r²SCAN", "program": "our DFT code", "energy_above_hull_meV_per_atom": 37, "magnetic_order": "none"}, "run_times": {"this_property": ["Our DFT code, r²SCAN single point with Bader charges (9 atoms, 375 k-points): 15 s on 16 vCPUs (AMD EPYC)."]}}